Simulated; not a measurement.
{"formula": "Ca2BiO4", "space_group": "Fd-3m", "property": "band gap", "method": {"name": "HSE06, without phonons or spin–orbit coupling, but for the values that name the coupling", "program": "dft", "known_error": "We have no test on such magnets, and in our tests on 44 magnetic insulators of 3d metals HSE06 missed the measured gap by 0.7 eV on average."}, "notes": ["Whether the gap is direct is judged in the zone of the magnetic cell, which is twice as large as the crystal's primitive cell and folds its bands.", "That is with the moments along c, and is only an estimate, since a magnet's band edges may be other states in the two methods.", "The remaining notes are on the crystal's structure and ground state.", "r²SCAN can choose the wrong magnetic order, or give one to a crystal that really has none."], "caution": "The crystal's structure or ground state is in some doubt; see the notes after the results.", "values": {"band_gap_eV": 1.03, "gap_type": "indirect", "least_direct_gap_eV": 1.32, "band_gap_with_spin_orbit_eV": 1.03, "sizes_of_the_largest_moments_within_atomic_spheres_μB": {"O": 0.19}}, "structure": {"origin_choice": 2, "cell": {"a": 9.554}, "sites": [["Ca", "16c", 0, 0, 0], ["Bi", "8b", 0.375, 0.375, 0.375], ["O", "32e", 0.2454, 0.2454, 0.2454]], "relaxed_in": "r²SCAN", "starting_structure": "a calculated one from the Open Quantum Materials Database"}, "ground_state": {"method": "r²SCAN", "program": "dft", "energy_above_hull_meV_per_atom": 77, "band_gap_eV": 0.3, "band_gap_with_spin_orbit_eV": 0.3, "magnetic_order": "antiferromagnetic"}, "notes_on_the_results": {"notes": ["Spin–orbit coupling doesn't change the gap in r²SCAN on this structure, and so is taken not to change HSE06's.", "The coupling changes the ground state's gap, and its direct gaps on average, by so little that the bands are taken not to be inverted by it.", "The remaining notes are on the crystal's structure and ground state.", "Another structure of this formula, one from Alexandria in space group Pbam, lies 35 meV per atom below the crystal.", "By the formula's charges, its Bi has a partly filled s shell, so in the real crystal those ions may split into two valences, and have no moments. In our tests the lowest forms of BaBiO₃, SrBiO₃ and BiO₂ had two Bi sites and no moments."]}, "run_times": {"this_property": ["HSE06 single point with band energies, 4 runs (28 atoms, 3×3×3 k-mesh, spin-polarised): from 74 s (bands at 9 k-points) to 1.9 min (bands at 7 k-points) on 16 vCPUs (AMD EPYC), summing to 6.7 min."]}}